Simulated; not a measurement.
{"formula": "NaCeO(PO4)", "space_group": "C2/c", "property": "band gap", "method": {"name": "HSE06, without phonons or spin–orbit coupling, but for the values that name the coupling", "program": "dft", "known_error": "In our three tests on gaps that end in an empty f level, HSE06 without spin–orbit coupling lay 0 to 1.1 eV above the measured optical gap."}, "notes": ["HSE06's band edges were sought on its k-mesh, at points where the ground state's bands lie at or near their edges, and where its own levels pointed to a narrower gap. So a place that symmetry doesn't fix is usually taken from those bands, and is only rough.", "The change that spin–orbit coupling makes to the gap is from HSE06 made self-consistent with it.", "Coordinates of k are in the reciprocal axes of the conventional cell."], "structure": {"cell": {"a": 7.143, "b": 9.067, "c": 7.771, "beta": 112.97}, "sites": [["Na", "4e", 0, 0.3386, 0.25], ["Ce", "4a", 0, 0, 0], ["P", "4e", 0, 0.6715, 0.25], ["O", "4e", 0, 0.0879, 0.25], ["O", "8f", 0.0964, 0.2299, 0.6442], ["O", "8f", 0.1609, 0.4306, 0.89]], "relaxed_in": "r²SCAN", "starting_structure": "a calculated one from the Alexandria database"}, "values": {"band_gap_eV": 4.01, "gap_type": "indirect, but nearly direct", "valence_top_at": "near k = (0.48, 0, 0.03)", "conduction_bottom_at": "Γ", "least_direct_gap_eV": 4.02, "least_direct_gap_at": "near k = (0.4, 0, 0)", "band_gap_with_spin_orbit_eV": 3.9, "gap_type_with_spin_orbit": "direct", "conduction_bottom_with_spin_orbit_at": "near k = (0.46, 0, 0.02)", "least_direct_gap_with_spin_orbit_eV": 3.9}, "ground_state": {"method": "r²SCAN", "program": "dft", "energy_above_hull_meV_per_atom": 43, "band_gap_eV": 2.3, "magnetic_order": "none"}, "run_times": {"this_property": ["HSE06 single point with band energies, 2 runs (16 atoms): 1.9 min (45 k-points, bands at 8 k-points) and 2.0 min (30 k-points, bands at 7 k-points) on 16 vCPUs (Intel Xeon).", "r²SCAN+SOC single point with band energies (16 atoms, 30 k-points, with a search for the band edges over many further k-points): 31 s on 16 vCPUs (Intel Xeon).", "HSE06+SOC single point with band energies (16 atoms, 30 k-points, bands at 4 k-points): 9.9 min on 16 vCPUs (Intel Xeon).", "Together these used 3.8 vCPU-hours."]}}